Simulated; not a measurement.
{"formula": "PdF4", "space_group": "Fdd2", "property": "point defect", "of": {"defect": "F vacancy", "site": ["F", "16b", 0.1132, 0.0895, 0.7807]}, "method": {"name": "HSE06 supercell at one k-point, with the atoms held where r²SCAN left them after a search in PBEsol, and corrected for its size", "program": "VASP 6.6.1, with our DFT code for the band gap and the permittivities, and pydefect 0.10.1 for the correction", "known_error": "Seven anion vacancies' levels were 0.5 eV from measured ones on average."}, "notes": ["Charges from +1 to −1 were calculated, in a supercell of 80 atoms whose images lie 10.8 Å apart. There, at one mean-value k-point, away from Γ, VASP relaxed five defect structures with PBEsol, and then, with r²SCAN, the best at each charge that the defect held. A relaxation stops, often at its first step in the second functional, once it is predicted to gain under 4 meV more in the first or 8 meV in the second, and that gain is counted. One that runs out of steps may have up to 50 meV left. The size correction (after Kumagai and Oba) uses a static permittivity of 3.6 to 5.6 by axis. Of two sites it is on the one that is lowest at a charge of +1, by 1.41 eV in PBEsol. Its other charges were started only there, and on another site its levels may differ.", "This method has missed carriers that trap themselves on low-spin Co in its oxides, so it may miss one on Pd here, and a level near a band edge may in truth be deeper.", "In such a compound of Pd, HSE06's gap may be too wide as well as too narrow, and the levels' depths err with it.", "The remaining notes are on the crystal's structure and ground state.", "In our tests on compounds of Rh, Ir, Pd, Pt or Au with oxygen or a halogen, the gap in r²SCAN was typically 30 to 50% narrower than HSE06's, which may itself be too wide."], "caution": "Some of these results are doubtful; see the notes after them.", "structure": {"cell": {"a": 9.16, "b": 9.426, "c": 5.794}, "sites": [["Pd", "8a", 0, 0, 0], ["F", "16b", 0.1132, 0.0895, 0.7807], ["F", "16b", 0.1144, 0.0915, 0.2589]], "relaxed_in": "r²SCAN", "starting_structure": "a measured one from the Crystallography Open Database"}, "values": {"host_band_gap_eV": 2.98, "stable_charges": [0], "further_charges_may_be_stable": true, "transition_levels": []}, "ground_state": {"method": "r²SCAN", "program": "our DFT code", "energy_above_hull_meV_per_atom": 0, "magnetic_order": "none"}, "notes_on_the_results": {"notes": ["VASP then ran HSE06 on three of the defect's structures and on the perfect cell, with the atoms held. Those are the states that were stable in r²SCAN or might become so, and the hybrid hasn't tested any other charge. The valence-band top is the perfect cell's highest level, moved by r²SCAN's step from its k-point to the true top, and the gap of 3.0 eV is HSE06's by our DFT code.", "The defect is neutral at every Fermi level, with no level found in the gap. No positive state was found to be stable in the gap (though the crossing (+1/0) lies only 0.45 eV inside the valence band). No negative state was found to be stable in the gap (though the crossing (0/−1) lies only 0.12 eV inside the conduction band).", "Counting from the valence-band top, the study from r²SCAN's energies, in the same gap, has (+1/0) at 0.67 eV; (0/−1) at 2.71 eV. Not all of that study's levels are settled.", "At a charge of 0, with one unpaired electron and 79% of the atoms' spin on one Pd, its nearest Pd (at first 1.84 Å away) moves about 0.05 Å inwards.", "At a charge of +1, HSE06 leaves a force of 1.7 eV/Å, net of any in the perfect cell, on an atom of a localised state that misses being stable by 0.45 eV, so that state might gain up to some tenths of an eV by relaxing.", "In our runs such a defect very seldom keeps an odd electron at every Fermi level, so another stable charge and its level may well have been missed."]}, "run_times": {"this_property": ["Our DFT code, r²SCAN single point (10 atoms, 72 k-points): 7 s on 4 vCPUs (AMD EPYC).", "Our DFT code, HSE06 single point with band energies (10 atoms, 5×5×5 k-mesh, bands at 3 k-points): 62 s on 16 vCPUs (AMD EPYC).", "Our DFT code, r²SCAN single point with band energies (10 atoms, 189 k-points, bands at 4 k-points): 12 s on 4 vCPUs (AMD EPYC).", "Our DFT code, r²SCAN DFPT Γ-point phonons, permittivity and Born charges with their ground state (10 atoms, 6×6×6 k-mesh, further k-points of its own for the field's response): 29 s on 16 vCPUs (AMD EPYC).", "pydefect, finite-size charge corrections, 7 runs: 2 to 3 s each on 4 vCPUs (AMD EPYC), summing to 17 s.", "Its runs, timed or not, include those on the perfect crystal, and the semilocal search for the defect's structures."]}}